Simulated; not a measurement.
{"formula": "YScIn2", "space_group": "Fm-3m", "property": "Bader charges", "method": {"name": "r²SCAN, with Bader's analysis of the density", "program": "our DFT code", "known_error": "In our tests on over 100 crystals, our DFT code's and VASP's mean charges of an element differed by 0.01 e in the median, and by about 0.3 e at most, in perchlorates, where our DFT code's match a calculation with all the electrons."}, "notes": ["A Bader charge is not an oxidation state: in a salt it's usually smaller, and in an alloy it also counts how the atoms share the space.", "Our own script averages the atoms' charges, and gives any maximum of the density on a bond between two like atoms of a non-metal or metalloid to those atoms.", "Electrons between the atoms, as in an electride, count as an atom's unless the density has a maximum there."], "caution": "The crystal's structure or ground state is in some doubt; see the notes after the results.", "values": {"mean_charges_e": {"Y": 1.39, "Sc": 1.32, "In": -1.35}, "mean_basin_volumes_Å3": {"Y": 17.8, "Sc": 14.3, "In": 32.8}}, "structure": {"cell": {"a": 7.308}, "sites": [["Y", "4a", 0, 0, 0], ["Sc", "4b", 0.5, 0.5, 0.5], ["In", "8c", 0.25, 0.25, 0.25]], "relaxed_in": "r²SCAN", "starting_structure": "a calculated one from the Alexandria database"}, "ground_state": {"method": "r²SCAN", "program": "our DFT code", "energy_above_hull_meV_per_atom": 48, "magnetic_order": "antiferromagnetic", "kind_of_order_is_decided_in_this_method": false}, "notes_on_the_results": {"notes": ["The remaining notes are on the crystal's structure and ground state.", "Another structure of this formula, one from Alexandria in space group Pmmm, lies 32 meV per atom below the crystal.", "The magnetic order is undecided, since the lowest states are too close to rank with confidence. Only some starts reach its moments, and DFT often gives such a metal moments that the real one lacks, so this one's may not be real."]}, "run_times": {"this_property": ["Our DFT code, r²SCAN single point with Bader charges (8 atoms, 1,372 k-points, spin-polarised): 39 s on 16 vCPUs (AMD EPYC)."]}}